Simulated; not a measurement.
{"series": "dissociative adsorption, as the top layers change (reaction: AsH₃(g) → AsH₂* + H*; crystal: Ge; face: (001)-2×1; cover of the other sites: none; site: the two atoms of one dimer)", "what_changes": "the top layers", "about": "These values are gathered from the members' own records, and the series may have further members that aren't given here. A pair of members is compared in the methods that have both. The methods disagree on it if two put it in opposite orders, each by more than any stated margin, and it's otherwise too close to tell if one is within that margin. Signs are counted likewise. A percentage is null where the mean size is within the margin. Agreement between methods doesn't show that they're right.", "quantities": [{"quantity": "the barrier from the lowest earlier minimum on the surface to the saddle, in eV", "methods_and_checks": ["Plane-wave PAW DFT on slabs in the DFT code, with no zero-point terms. A learned potential proposed the structures, r²SCAN+rVV10 converged them, and any other method is a single point on those. This sort of step missed our check against measurements. Against 3 measured activation energies of hydrides' and HCl's sticking on Si(001) and Ge(001), with zero-point terms added and the lowest of our mechanisms for each, r²SCAN+rVV10 was off by 0.33 eV on average (98% of their mean size), and too low in each. On the same structures the error was 0.26 eV (77%) in HSE06-D3(BJ), 0.21 eV (62%) in rev-vdW-DF2, 0.19 eV (57%) in RPBE. An apparent activation energy of sticking is only a rough measure of the saddle's energy from the gas. RPBE has no dispersion term, so can put a state that dispersion binds, as it does a large adsorbed molecule, far too high. The methods' agreement is therefore also counted without it."], "members": [{"member": "the crystal's own, at the two atoms of one dimer (bare Ge and bare Ge)", "r²SCAN+rVV10": 0.7, "HSE06-D3(BJ)": 0.8, "rev-vdW-DF2": 0.72, "RPBE": 0.72}, {"member": "with its top layer of Si, at the two atoms of one dimer (bare Si and bare Si)", "r²SCAN+rVV10": 0.52, "HSE06-D3(BJ)": 0.57, "rev-vdW-DF2": 0.51, "RPBE": 0.5}], "agreement": {"margin": 0.03, "all methods but RPBE": {"on_each_member's_sign": {"agree": 2, "disagree": 0}, "on_each_pair's_order": {"agree": 1, "disagree": 0}}, "all methods": {"on_each_member's_sign": {"agree": 2, "disagree": 0}, "on_each_pair's_order": {"agree": 1, "disagree": 0}}, "HSE06-D3(BJ) against r²SCAN+rVV10": {"on_each_member's_sign": {"agree": 2, "disagree": 0}, "on_each_pair's_order": {"agree": 1, "disagree": 0}, "mean_difference": 0.075, "mean_absolute_difference_as_percent_of_the_mean_size": 12.3, "mean_absolute_difference_in_changes_between_members_as_percent_of_their_mean_size": 27.8}, "rev-vdW-DF2 against r²SCAN+rVV10": {"on_each_member's_sign": {"agree": 2, "disagree": 0}, "on_each_pair's_order": {"agree": 1, "disagree": 0}, "mean_difference": 0.005, "mean_absolute_difference_as_percent_of_the_mean_size": 2.5, "mean_absolute_difference_in_changes_between_members_as_percent_of_their_mean_size": 16.7}, "RPBE against r²SCAN+rVV10": {"on_each_member's_sign": {"agree": 2, "disagree": 0}, "on_each_pair's_order": {"agree": 1, "disagree": 0}, "mean_difference": 0.0, "mean_absolute_difference_as_percent_of_the_mean_size": 3.3, "mean_absolute_difference_in_changes_between_members_as_percent_of_their_mean_size": 22.2}}}, {"quantity": "the largest rise on the whole way from the reactants to the products, any desorption included, in eV", "methods_and_checks": ["Plane-wave PAW DFT on slabs in the DFT code, with no zero-point terms. A learned potential proposed the structures, r²SCAN+rVV10 converged them, and any other method is a single point on those. This sort of step missed our check against measurements. Against 3 measured activation energies of hydrides' and HCl's sticking on Si(001) and Ge(001), with zero-point terms added and the lowest of our mechanisms for each, r²SCAN+rVV10 was off by 0.33 eV on average (98% of their mean size), and too low in each. On the same structures the error was 0.26 eV (77%) in HSE06-D3(BJ), 0.21 eV (62%) in rev-vdW-DF2, 0.19 eV (57%) in RPBE. An apparent activation energy of sticking is only a rough measure of the saddle's energy from the gas. RPBE has no dispersion term, so can put a state that dispersion binds, as it does a large adsorbed molecule, far too high. The methods' agreement is therefore also counted without it."], "members": [{"member": "the crystal's own, at the two atoms of one dimer (bare Ge and bare Ge)", "r²SCAN+rVV10": 0.7, "HSE06-D3(BJ)": 0.8, "rev-vdW-DF2": 0.72, "RPBE": 0.72}, {"member": "with its top layer of Si, at the two atoms of one dimer (bare Si and bare Si)", "r²SCAN+rVV10": 0.52, "HSE06-D3(BJ)": 0.57, "rev-vdW-DF2": 0.51, "RPBE": 0.5}], "agreement": {"margin": 0.03, "all methods but RPBE": {"on_each_member's_sign": {"agree": 2, "disagree": 0}, "on_each_pair's_order": {"agree": 1, "disagree": 0}}, "all methods": {"on_each_member's_sign": {"agree": 2, "disagree": 0}, "on_each_pair's_order": {"agree": 1, "disagree": 0}}, "HSE06-D3(BJ) against r²SCAN+rVV10": {"on_each_member's_sign": {"agree": 2, "disagree": 0}, "on_each_pair's_order": {"agree": 1, "disagree": 0}, "mean_difference": 0.075, "mean_absolute_difference_as_percent_of_the_mean_size": 12.3, "mean_absolute_difference_in_changes_between_members_as_percent_of_their_mean_size": 27.8}, "rev-vdW-DF2 against r²SCAN+rVV10": {"on_each_member's_sign": {"agree": 2, "disagree": 0}, "on_each_pair's_order": {"agree": 1, "disagree": 0}, "mean_difference": 0.005, "mean_absolute_difference_as_percent_of_the_mean_size": 2.5, "mean_absolute_difference_in_changes_between_members_as_percent_of_their_mean_size": 16.7}, "RPBE against r²SCAN+rVV10": {"on_each_member's_sign": {"agree": 2, "disagree": 0}, "on_each_pair's_order": {"agree": 1, "disagree": 0}, "mean_difference": 0.0, "mean_absolute_difference_as_percent_of_the_mean_size": 3.3, "mean_absolute_difference_in_changes_between_members_as_percent_of_their_mean_size": 22.2}}}, {"quantity": "the saddle's energy from the gas, in eV", "methods_and_checks": ["Plane-wave PAW DFT on slabs in the DFT code, with no zero-point terms. A learned potential proposed the structures, r²SCAN+rVV10 converged them, and any other method is a single point on those. This sort of step missed our check against measurements. Against 3 measured activation energies of hydrides' and HCl's sticking on Si(001) and Ge(001), with zero-point terms added and the lowest of our mechanisms for each, r²SCAN+rVV10 was off by 0.33 eV on average (98% of their mean size), and too low in each. On the same structures the error was 0.26 eV (77%) in HSE06-D3(BJ), 0.21 eV (62%) in rev-vdW-DF2, 0.19 eV (57%) in RPBE. An apparent activation energy of sticking is only a rough measure of the saddle's energy from the gas. RPBE has no dispersion term, so can put a state that dispersion binds, as it does a large adsorbed molecule, far too high. The methods' agreement is therefore also counted without it."], "members": [{"member": "the crystal's own, at the two atoms of one dimer (bare Ge and bare Ge)", "r²SCAN+rVV10": -0.12, "HSE06-D3(BJ)": -0.17, "rev-vdW-DF2": 0.1, "RPBE": 0.51}, {"member": "with its top layer of Si, at the two atoms of one dimer (bare Si and bare Si)", "r²SCAN+rVV10": -0.45, "HSE06-D3(BJ)": -0.56, "rev-vdW-DF2": -0.27, "RPBE": 0.11}], "agreement": {"margin": 0.03, "all methods but RPBE": {"on_each_member's_sign": {"agree": 1, "disagree": 1}, "on_each_pair's_order": {"agree": 1, "disagree": 0}}, "all methods": {"on_each_member's_sign": {"agree": 0, "disagree": 2}, "on_each_pair's_order": {"agree": 1, "disagree": 0}}, "HSE06-D3(BJ) against r²SCAN+rVV10": {"on_each_member's_sign": {"agree": 2, "disagree": 0}, "on_each_pair's_order": {"agree": 1, "disagree": 0}, "mean_difference": -0.08, "mean_absolute_difference_as_percent_of_the_mean_size": 28.1, "mean_absolute_difference_in_changes_between_members_as_percent_of_their_mean_size": 18.2}, "rev-vdW-DF2 against r²SCAN+rVV10": {"on_each_member's_sign": {"agree": 1, "disagree": 1}, "on_each_pair's_order": {"agree": 1, "disagree": 0}, "mean_difference": 0.2, "mean_absolute_difference_as_percent_of_the_mean_size": 70.2, "mean_absolute_difference_in_changes_between_members_as_percent_of_their_mean_size": 12.1}, "RPBE against r²SCAN+rVV10": {"on_each_member's_sign": {"agree": 0, "disagree": 2}, "on_each_pair's_order": {"agree": 1, "disagree": 0}, "mean_difference": 0.595, "mean_absolute_difference_as_percent_of_the_mean_size": 208.8, "mean_absolute_difference_in_changes_between_members_as_percent_of_their_mean_size": 21.2}}}, {"quantity": "the adsorption energy, in eV", "methods_and_checks": ["Plane-wave PAW DFT on slabs in the DFT code, with no zero-point terms. A learned potential proposed the structures, r²SCAN+rVV10 converged them, and any other method is a single point on those. This sort of step missed our check against measurements. Against 3 measured activation energies of hydrides' and HCl's sticking on Si(001) and Ge(001), with zero-point terms added and the lowest of our mechanisms for each, r²SCAN+rVV10 was off by 0.33 eV on average (98% of their mean size), and too low in each. On the same structures the error was 0.26 eV (77%) in HSE06-D3(BJ), 0.21 eV (62%) in rev-vdW-DF2, 0.19 eV (57%) in RPBE. An apparent activation energy of sticking is only a rough measure of the saddle's energy from the gas. RPBE has no dispersion term, so can put a state that dispersion binds, as it does a large adsorbed molecule, far too high. The methods' agreement is therefore also counted without it."], "members": [{"member": "the crystal's own, at the two atoms of one dimer (bare Ge and bare Ge)", "r²SCAN+rVV10": -0.82, "HSE06-D3(BJ)": -0.97, "rev-vdW-DF2": -0.62, "RPBE": -0.2}, {"member": "with its top layer of Si, at the two atoms of one dimer (bare Si and bare Si)", "r²SCAN+rVV10": -0.98, "HSE06-D3(BJ)": -1.14, "rev-vdW-DF2": -0.78, "RPBE": -0.39}], "agreement": {"margin": 0.03, "all methods but RPBE": {"on_each_member's_sign": {"agree": 2, "disagree": 0}, "on_each_pair's_order": {"agree": 1, "disagree": 0}}, "all methods": {"on_each_member's_sign": {"agree": 2, "disagree": 0}, "on_each_pair's_order": {"agree": 1, "disagree": 0}}, "HSE06-D3(BJ) against r²SCAN+rVV10": {"on_each_member's_sign": {"agree": 2, "disagree": 0}, "on_each_pair's_order": {"agree": 1, "disagree": 0}, "mean_difference": -0.155, "mean_absolute_difference_as_percent_of_the_mean_size": 17.2, "mean_absolute_difference_in_changes_between_members_as_percent_of_their_mean_size": 6.2}, "rev-vdW-DF2 against r²SCAN+rVV10": {"on_each_member's_sign": {"agree": 2, "disagree": 0}, "on_each_pair's_order": {"agree": 1, "disagree": 0}, "mean_difference": 0.2, "mean_absolute_difference_as_percent_of_the_mean_size": 22.2, "mean_absolute_difference_in_changes_between_members_as_percent_of_their_mean_size": 0.0}, "RPBE against r²SCAN+rVV10": {"on_each_member's_sign": {"agree": 2, "disagree": 0}, "on_each_pair's_order": {"agree": 1, "disagree": 0}, "mean_difference": 0.605, "mean_absolute_difference_as_percent_of_the_mean_size": 67.2, "mean_absolute_difference_in_changes_between_members_as_percent_of_their_mean_size": 18.7}}}, {"quantity": "the reaction energy, in eV", "methods_and_checks": ["Plane-wave PAW DFT on slabs in the DFT code, with no zero-point terms. A learned potential proposed the structures, r²SCAN+rVV10 converged them, and any other method is a single point on those. This sort of step missed our check against measurements. Against 3 measured activation energies of hydrides' and HCl's sticking on Si(001) and Ge(001), with zero-point terms added and the lowest of our mechanisms for each, r²SCAN+rVV10 was off by 0.33 eV on average (98% of their mean size), and too low in each. On the same structures the error was 0.26 eV (77%) in HSE06-D3(BJ), 0.21 eV (62%) in rev-vdW-DF2, 0.19 eV (57%) in RPBE. An apparent activation energy of sticking is only a rough measure of the saddle's energy from the gas. RPBE has no dispersion term, so can put a state that dispersion binds, as it does a large adsorbed molecule, far too high. The methods' agreement is therefore also counted without it."], "members": [{"member": "the crystal's own, at the two atoms of one dimer (bare Ge and bare Ge)", "r²SCAN+rVV10": -1.76, "HSE06-D3(BJ)": -1.83, "rev-vdW-DF2": -1.39, "RPBE": -1.01}, {"member": "with its top layer of Si, at the two atoms of one dimer (bare Si and bare Si)", "r²SCAN+rVV10": -2.55, "HSE06-D3(BJ)": -2.59, "rev-vdW-DF2": -2.22, "RPBE": -1.85}], "agreement": {"margin": 0.03, "all methods but RPBE": {"on_each_member's_sign": {"agree": 2, "disagree": 0}, "on_each_pair's_order": {"agree": 1, "disagree": 0}}, "all methods": {"on_each_member's_sign": {"agree": 2, "disagree": 0}, "on_each_pair's_order": {"agree": 1, "disagree": 0}}, "HSE06-D3(BJ) against r²SCAN+rVV10": {"on_each_member's_sign": {"agree": 2, "disagree": 0}, "on_each_pair's_order": {"agree": 1, "disagree": 0}, "mean_difference": -0.055, "mean_absolute_difference_as_percent_of_the_mean_size": 2.6, "mean_absolute_difference_in_changes_between_members_as_percent_of_their_mean_size": 3.8}, "rev-vdW-DF2 against r²SCAN+rVV10": {"on_each_member's_sign": {"agree": 2, "disagree": 0}, "on_each_pair's_order": {"agree": 1, "disagree": 0}, "mean_difference": 0.35, "mean_absolute_difference_as_percent_of_the_mean_size": 16.2, "mean_absolute_difference_in_changes_between_members_as_percent_of_their_mean_size": 5.1}, "RPBE against r²SCAN+rVV10": {"on_each_member's_sign": {"agree": 2, "disagree": 0}, "on_each_pair's_order": {"agree": 1, "disagree": 0}, "mean_difference": 0.725, "mean_absolute_difference_as_percent_of_the_mean_size": 33.6, "mean_absolute_difference_in_changes_between_members_as_percent_of_their_mean_size": 6.3}}}]}